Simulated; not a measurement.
{"material": "Au₃Zn on Ga₂AsP(001)", "family": "metallic compounds on III–V and II–VI semiconductors", "design": {"semiconductor": "Ga2AsP", "face": "(001)", "contact": "Au3Zn"}, "name": "Au₃Zn on Ga₂AsP(001)", "semiconductor": "Ga2AsP", "semiconductor_face": "(001)", "contact": "Au3Zn", "contact_structure": "relaxed from COD 1510522", "contact_space_group": "Cmce", "spin": "none, so any magnetic order is left out", "terminating_element": null, "segregated_element": null, "method": "Periodic cells of alternating semiconductor and contact, each with two interfaces and its own orientation of the contact, which takes the strain. The learned potential PET-MAD chose each cell's endings and arrangement. Our DFT code then relaxed all but the semiconductor's middle in r²SCAN (PAW, 480 eV). A barrier joins r²SCAN's Fermi level to the bulk's HSE06 band edges through the electrostatic potential in that middle, with spin–orbit coupling in the valence edge. It and the interface energy are means of the cell's two interfaces. The interface energy is against the bulk semiconductor and the strained contact, whose strain energy is the learned potential's, at the chemical potentials given, which are in the middle of any range that is left free, and against the pure element for any added atoms. That with no reservoir has each cell at the potentials that favour it least, of those that the two crystals allow with the difference between the two mixed elements held as given. A relaxation has settled once its forces are under 0.12 eV/Å and the next step promises under 0.03 eV, or once they are under 0.35 eV/Å and two steps have gained under 0.03 eV.", "check_against_measurements": {"summary": "This method failed its comparison with measurements on such contacts. Against 47 published barriers of cleanly laid contacts on III–V crystals, nearly all pure metals and two on an antimony-covered face, it was 0.30 eV off (root mean square), and 0.19 eV too low on average. The difference between two contacts on one crystal was 0.22 eV off, which is worse than the 0.17 eV of predicting none, though the difference between two semiconductors under one metal did beat that. These compounds, the ordered alloys and interface energies are unchecked. So these values are this method's, and aren't known to be a real contact's.", "properties": {}}, "notes": ["arsenic's chemical potential is against its layers as r²SCAN relaxed them, which lie much further apart than in grey arsenic", "every interface is clean and at 0 K; the search lets the outer 3 to 4 Å of each crystal mix, which for a reactive metal can take up most or all of the contact, as that may be only 11 Å thick", "the search is short and can miss the lowest arrangement, and the barriers have no image lowering or band bending", "the k-mesh is shifted to leave out the zone's centre, so states at a band's very edge aren't sampled; a negative barrier means that the Fermi level lies in the band, and its size is rough", "VASP supplied the band edges' small steps from the k-mesh to the true extrema, and the spin–orbit shift", "the two mixed elements' chemical potentials differ as the energies of formation of GaAs and GaP do, or as nearly as the contact allows", "Ga₂AsP is an ordered crystal, which stands for the alloy with equal parts"], "caution": "Some of these results are doubtful; see the notes after them.", "electron_barrier_eV": 1.32, "hole_barrier_eV": 0.49, "hse06_band_gap_eV": 1.81, "interface_energy_J_per_m2": 0.62, "interface_energy_with_no_reservoir_J_per_m2": 0.93, "values_are": "means over the cells", "cells_without_a_result": 0, "barrier_standard_error_eV": 0.1, "barrier_standard_error_is": "from the 0.14 eV by which such a contact's cells usually scatter", "chemical_potentials_against_the_elements_eV": {"Ga": -0.44, "As": -0.44, "P": -0.59, "Au": -0.1, "Zn": -0.31}, "cells": [{"contact_face": "(100)", "contact_strains_percent": [-1.6, -2.0], "area_angstrom2": 61.8, "formula": "As20Au40Ga40P16Zn16", "electron_barrier_eV": 1.38, "hole_barrier_eV": 0.43, "interface_energy_J_per_m2": 0.46, "k_mesh": [4, 4, 1], "largest_force_eV_per_angstrom": 0.028, "relaxation_settled": true, "thickest_mixed_layer_angstrom": 0.0, "contact_atoms": 56, "contact_atoms_over_3.6_angstrom_from_the_semiconductors": 40, "structure_from_the_learned_potential": {"lattice_angstrom": [[7.861, 0.0, 0.0], [0.0, 7.861, 0.0], [-3.903, 3.919, 42.096]], "species": ["Au", "Au", "Au", "Au", "Au", "Au", "Au", "Au", "Zn", "Zn", "Zn", "Zn", "Au", "Au", "Au", "Au", "Ga", "Ga", "Ga", "Ga", "As", "As", "As", "As", "Ga", "Ga", "Ga", "Ga", "P", "P", "P", "P", "Ga", "Ga", "Ga", "Ga", "As", "As", "As", "As", "Ga", "Ga", "Ga", "Ga", "P", "P", "P", "P", "Ga", "Ga", "Ga", "Ga", "As", "As", "As", "As", "Ga", "Ga", "Ga", "Ga", "P", "P", "P", "P", "Ga", "Ga", "Ga", "Ga", "As", "As", "As", "As", "Ga", "Ga", "Ga", "Ga", "P", "P", "P", "P", "Ga", "Ga", "Ga", "Ga", "As", "As", "As", "As", "Ga", "Ga", "Ga", "Ga", "Au", "Au", "Au", "Au", "Zn", "Zn", "Zn", "Zn", "Au", "Au", "Au", "Au", "Au", "Au", "Au", "Au", "Zn", "Zn", "Zn", "Zn", "Au", "Au", "Au", "Au", "Au", "Au", "Au", "Au", "Au", "Au", "Au", "Au", "Au", "Au", "Au", "Au", "Zn", "Zn", "Zn", "Zn"], "cartesian_positions_angstrom": [[7.851, 0.003, -15.348], [3.924, 0.003, -15.348], [7.854, 3.934, -15.346], [3.921, 3.934, -15.346], [1.957, 5.899, -15.338], [1.957, 1.967, -15.337], [5.888, 1.969, -15.33], [5.887, 5.897, -15.329], [3.919, 5.9, -13.444], [3.921, 1.968, -13.444], [-0.002, 5.9, -13.444], [7.858, 1.967, -13.443], [5.893, 3.928, -12.917], [5.893, -0.003, -12.917], [1.962, 3.928, -12.917], [1.962, -0.003, -12.916], [3.929, 3.927, -11.239], [-0.004, 3.927, -11.238], [3.929, 7.857, -11.238], [-0.004, 7.858, -11.238], [3.933, 1.961, -9.754], [0.002, 5.891, -9.754], [0.002, 1.961, -9.754], [3.932, 5.892, -9.754], [5.898, 1.964, -8.306], [1.967, 1.964, -8.306], [5.897, 5.895, -8.306], [1.967, 5.895, -8.306], [5.896, -0.002, -6.96], [5.895, 3.929, -6.96], [1.965, 7.859, -6.96], [1.965, 3.929, -6.96], [0.0, 0.0, -5.61], [7.861, 3.931, -5.61], [3.93, 7.862, -5.61], [3.93, 3.931, -5.61], [0.0, 1.965, -4.171], [0.0, 5.896, -4.171], [3.93, 1.965, -4.171], [3.93, 5.896, -4.171], [5.896, 1.965, -2.731], [5.896, 5.896, -2.731], [1.965, 1.965, -2.731], [1.965, 5.896, -2.731], [5.896, 0.0, -1.39], [5.896, 3.931, -1.39], [1.965, 7.862, -1.39], [1.965, 3.931, -1.39], [0.0, 0.0, -0.048], [7.861, 3.931, -0.048], [3.93, 7.862, -0.048], [3.93, 3.931, -0.048], [0.0, 1.965, 1.39], [0.0, 5.896, 1.39], [3.93, 1.965, 1.39], [3.93, 5.896, 1.39], [5.896, 1.965, 2.83], [5.896, 5.896, 2.83], [1.965, 1.965, 2.83], [1.965, 5.896, 2.83], [5.896, 0.0, 4.172], [5.896, 3.931, 4.172], [1.965, 7.862, 4.172], [1.965, 3.931, 4.172], [0.0, 0.0, 5.513], [7.861, 3.931, 5.513], [3.93, 7.862, 5.513], [3.93, 3.931, 5.513], [-0.0, 1.964, 6.951], [-0.0, 5.895, 6.952], [3.929, 1.964, 6.951], [3.929, 5.895, 6.952], [5.895, 1.964, 8.388], [1.964, 5.895, 8.39], [1.964, 1.964, 8.389], [5.895, 5.895, 8.389], [5.894, 3.929, 9.736], [5.894, 7.861, 9.736], [1.964, 7.861, 9.738], [1.964, 3.929, 9.738], [3.93, 7.86, 11.085], [-0.002, 3.931, 11.085], [3.93, 3.93, 11.086], [-0.002, 7.861, 11.086], [-0.001, 1.964, 12.533], [-0.001, 5.894, 12.534], [3.929, 5.894, 12.534], [3.929, 1.963, 12.534], [1.963, 1.97, 14.019], [1.963, 5.902, 14.019], [5.894, 1.97, 14.019], [5.894, 5.901, 14.019], [1.974, 3.932, 15.693], [5.905, 0.001, 15.692], [5.904, 3.932, 15.693], [1.976, 0.001, 15.693], [0.014, 1.961, 16.217], [0.014, 5.888, 16.217], [3.942, 1.96, 16.217], [3.942, 5.89, 16.217], [0.014, 7.852, 18.112], [3.948, 7.853, 18.114], [5.912, 5.885, 18.116], [0.018, 3.922, 18.115], [3.944, 3.922, 18.115], [5.912, 1.958, 18.116], [1.981, 1.954, 18.119], [1.982, 5.889, 18.119], [1.982, 7.851, 20.1], [5.913, 3.92, 20.099], [5.913, 7.851, 20.098], [1.982, 3.921, 20.1], [3.948, 1.955, 20.377], [0.016, 5.886, 20.377], [3.949, 5.885, 20.378], [0.018, 1.953, 20.378], [1.981, 6.439, 22.435], [5.912, 2.508, 22.435], [4.502, 7.851, 22.433], [0.571, 3.92, 22.433], [3.394, 3.919, 22.434], [7.324, 7.85, 22.434], [5.912, 5.331, 22.437], [1.982, 1.4, 22.437], [3.946, 5.886, 24.492], [0.018, 1.954, 24.492], [0.018, 5.886, 24.493], [3.946, 1.954, 24.493], [1.982, 3.92, 24.774], [5.913, 7.851, 24.773], [1.982, 7.851, 24.776], [5.912, 3.92, 24.774]]}, "structure_relaxed_in_r2scan": {"lattice_angstrom": [[7.861, 0.0, 0.0], [0.0, 7.861, 0.0], [-3.914, 3.922, 41.986]], "species": ["Au", "Au", "Au", "Au", "Au", "Au", "Au", "Au", "Zn", "Zn", "Zn", "Zn", "Au", "Au", "Au", "Au", "Ga", "Ga", "Ga", "Ga", "As", "As", "As", "As", "Ga", "Ga", "Ga", "Ga", "P", "P", "P", "P", "Ga", "Ga", "Ga", "Ga", "As", "As", "As", "As", "Ga", "Ga", "Ga", "Ga", "P", "P", "P", "P", "Ga", "Ga", "Ga", "Ga", "As", "As", "As", "As", "Ga", "Ga", "Ga", "Ga", "P", "P", "P", "P", "Ga", "Ga", "Ga", "Ga", "As", "As", "As", "As", "Ga", "Ga", "Ga", "Ga", "P", "P", "P", "P", "Ga", "Ga", "Ga", "Ga", "As", "As", "As", "As", "Ga", "Ga", "Ga", "Ga", "Au", "Au", "Au", "Au", "Zn", "Zn", "Zn", "Zn", "Au", "Au", "Au", "Au", "Au", "Au", "Au", "Au", "Zn", "Zn", "Zn", "Zn", "Au", "Au", "Au", "Au", "Au", "Au", "Au", "Au", "Au", "Au", "Au", "Au", "Au", "Au", "Au", "Au", "Zn", "Zn", "Zn", "Zn"], "cartesian_positions_angstrom": [[7.859, 0.001, -15.333], [3.921, 0.001, -15.335], [7.852, 3.932, -15.334], [3.929, 3.932, -15.332], [1.96, 5.893, -15.34], [1.96, 1.97, -15.338], [5.89, 1.962, -15.336], [5.89, 5.901, -15.335], [3.924, 5.897, -13.432], [3.926, 1.965, -13.431], [-0.002, 5.896, -13.431], [7.858, 1.966, -13.431], [5.893, 3.93, -12.889], [5.893, -0.001, -12.888], [1.963, 3.93, -12.887], [1.963, -0.0, -12.888], [3.931, 3.931, -11.234], [-0.004, 3.93, -11.234], [3.928, 7.862, -11.234], [-0.001, 7.861, -11.234], [3.93, 1.965, -9.76], [-0.0, 5.896, -9.76], [-0.0, 1.965, -9.76], [3.93, 5.896, -9.76], [5.895, 1.965, -8.31], [1.965, 1.965, -8.31], [5.895, 5.896, -8.31], [1.965, 5.896, -8.31], [5.895, -0.0, -6.958], [5.895, 3.931, -6.957], [1.965, 7.861, -6.957], [1.965, 3.931, -6.958], [0.0, 0.0, -5.61], [7.861, 3.931, -5.61], [3.93, 7.862, -5.61], [3.93, 3.931, -5.61], [0.0, 1.965, -4.171], [0.0, 5.896, -4.171], [3.93, 1.965, -4.171], [3.93, 5.896, -4.171], [5.896, 1.965, -2.731], [5.896, 5.896, -2.731], [1.965, 1.965, -2.731], [1.965, 5.896, -2.731], [5.896, 0.0, -1.39], [5.896, 3.931, -1.39], [1.965, 7.862, -1.39], [1.965, 3.931, -1.39], [0.0, 0.0, -0.048], [7.861, 3.931, -0.048], [3.93, 7.862, -0.048], [3.93, 3.931, -0.048], [0.0, 1.965, 1.39], [0.0, 5.896, 1.39], [3.93, 1.965, 1.39], [3.93, 5.896, 1.39], [5.896, 1.965, 2.83], [5.896, 5.896, 2.83], [1.965, 1.965, 2.83], [1.965, 5.896, 2.83], [5.896, 0.0, 4.172], [5.896, 3.931, 4.172], [1.965, 7.862, 4.172], [1.965, 3.931, 4.172], [0.0, 0.0, 5.513], [7.861, 3.931, 5.513], [3.93, 7.862, 5.513], [3.93, 3.931, 5.513], [0.0, 1.965, 6.959], [0.0, 5.896, 6.959], [3.93, 1.965, 6.959], [3.93, 5.896, 6.959], [5.895, 1.965, 8.404], [1.965, 5.896, 8.405], [1.965, 1.965, 8.405], [5.895, 5.896, 8.404], [5.894, 3.93, 9.752], [5.894, 7.861, 9.752], [1.964, 7.861, 9.753], [1.964, 3.93, 9.753], [3.93, 7.861, 11.105], [-0.001, 3.93, 11.105], [3.93, 3.93, 11.105], [-0.001, 7.861, 11.105], [0.001, 1.965, 12.556], [0.001, 5.896, 12.556], [3.932, 5.896, 12.556], [3.932, 1.965, 12.556], [1.968, 1.967, 14.033], [1.968, 5.896, 14.033], [5.898, 1.964, 14.033], [5.898, 5.898, 14.033], [1.971, 3.93, 15.69], [5.901, -0.0, 15.69], [5.9, 3.93, 15.688], [1.97, -0.0, 15.689], [0.007, 1.963, 16.24], [0.008, 5.89, 16.24], [3.938, 1.961, 16.24], [3.937, 5.893, 16.24], [0.013, 7.854, 18.149], [3.937, 7.854, 18.152], [5.905, 5.892, 18.142], [0.007, 3.924, 18.153], [3.944, 3.924, 18.151], [5.906, 1.955, 18.142], [1.975, 1.961, 18.143], [1.975, 5.885, 18.144], [1.976, 7.853, 20.095], [5.906, 3.922, 20.096], [5.907, 7.853, 20.09], [1.976, 3.922, 20.091], [3.942, 1.958, 20.405], [0.01, 5.889, 20.405], [3.942, 5.888, 20.405], [0.01, 1.956, 20.405], [1.977, 6.461, 22.406], [5.907, 2.53, 22.407], [4.516, 7.853, 22.402], [0.585, 3.922, 22.402], [3.368, 3.922, 22.403], [7.298, 7.853, 22.403], [5.907, 5.314, 22.406], [1.977, 1.383, 22.406], [3.941, 5.888, 24.402], [0.013, 1.956, 24.402], [0.012, 5.888, 24.402], [3.94, 1.956, 24.402], [1.977, 3.922, 24.711], [5.907, 7.853, 24.711], [1.976, 7.853, 24.717], [5.906, 3.923, 24.716]]}}, {"contact_face": "(001)", "contact_strains_percent": [0.4, -2.0], "area_angstrom2": 46.3, "formula": "As15Au33Ga30P12Zn10", "electron_barrier_eV": 1.26, "hole_barrier_eV": 0.55, "interface_energy_J_per_m2": 0.78, "k_mesh": [6, 4, 1], "largest_force_eV_per_angstrom": 0.036, "relaxation_settled": true, "thickest_mixed_layer_angstrom": 0.0, "contact_atoms": 43, "contact_atoms_over_3.6_angstrom_from_the_semiconductors": 32, "structure_from_the_learned_potential": {"lattice_angstrom": [[3.93, 3.931, 0.0], [-7.861, 3.931, 0.0], [-0.845, 0.936, 43.151]], "species": ["Au", "Au", "Au", "Zn", "Zn", "Au", "Au", "Au", "Au", "Au", "Au", "Ga", "Ga", "Ga", "As", "As", "As", "Ga", "Ga", "Ga", "P", "P", "P", "Ga", "Ga", "Ga", "As", "As", "As", "Ga", "Ga", "Ga", "P", "P", "P", "Ga", "Ga", "Ga", "As", "As", "As", "Ga", "Ga", "Ga", "P", "P", "P", "Ga", "Ga", "Ga", "As", "As", "As", "Ga", "Ga", "Ga", "P", "P", "P", "Ga", "Ga", "Ga", "As", "As", "As", "Ga", "Ga", "Ga", "Au", "Au", "Au", "Au", "Au", "Zn", "Zn", "Au", "Au", "Au", "Au", "Zn", "Au", "Au", "Zn", "Au", "Au", "Au", "Au", "Au", "Au", "Zn", "Zn", "Au", "Au", "Au", "Au", "Zn", "Au", "Au", "Zn", "Au"], "cartesian_positions_angstrom": [[-3.971, 5.732, -16.076], [-5.906, 3.754, -16.129], [-0.812, 3.144, -15.477], [1.615, 2.48, -14.666], [-1.708, 5.43, -14.562], [-3.612, 3.08, -14.666], [-0.26, 0.579, -14.632], [-4.02, 5.859, -13.234], [-5.873, 3.824, -12.951], [1.771, 4.346, -12.721], [-1.773, 3.499, -12.736], [3.934, 3.913, -11.31], [-3.866, 3.927, -11.296], [-0.016, 3.939, -11.074], [-3.932, 5.889, -9.776], [0.02, 1.913, -9.758], [-3.958, 2.014, -9.736], [-5.881, 5.872, -8.302], [-1.99, 5.918, -8.292], [-1.964, 1.961, -8.319], [-5.896, 3.93, -6.937], [1.962, 3.925, -6.968], [-1.961, 3.93, -6.967], [-3.93, 3.931, -5.61], [0.0, 0.0, -5.61], [0.0, 3.931, -5.61], [-3.93, 5.896, -4.171], [0.0, 1.965, -4.171], [0.0, 5.896, -4.171], [-5.896, 5.896, -2.731], [-1.965, 1.965, -2.731], [-1.965, 5.896, -2.731], [-5.896, 3.931, -1.39], [1.965, 3.931, -1.39], [-1.965, 3.931, -1.39], [-3.93, 3.931, -0.048], [0.0, 0.0, -0.048], [0.0, 3.931, -0.048], [-3.93, 5.896, 1.39], [0.0, 1.965, 1.39], [0.0, 5.896, 1.39], [-5.896, 5.896, 2.83], [-1.965, 1.965, 2.83], [-1.965, 5.896, 2.83], [-5.896, 3.931, 4.172], [1.965, 3.931, 4.172], [-1.965, 3.931, 4.172], [-3.93, 3.931, 5.513], [0.0, 0.0, 5.513], [0.0, 3.931, 5.513], [-3.938, 5.897, 6.953], [0.002, 1.961, 6.948], [0.001, 5.898, 6.956], [-1.974, 5.896, 8.385], [-1.955, 1.971, 8.385], [-5.902, 5.893, 8.392], [1.935, 3.938, 9.735], [-5.888, 3.924, 9.741], [-1.946, 3.932, 9.735], [-3.955, 7.854, 11.042], [-3.904, 3.869, 11.076], [-0.006, 3.99, 11.131], [-0.102, 1.967, 12.494], [-3.843, 5.861, 12.449], [-0.015, 5.928, 12.683], [-5.895, 5.721, 13.664], [-1.944, 2.223, 14.126], [-2.038, 5.972, 14.158], [-6.62, 4.136, 15.501], [-1.715, 4.085, 15.806], [-5.11, 6.572, 15.832], [-1.533, 1.334, 16.508], [-4.309, 4.082, 17.188], [0.485, 3.002, 17.04], [-2.588, 6.128, 17.245], [-0.149, 5.346, 17.941], [-6.9, 4.692, 18.393], [-2.084, 3.324, 18.73], [-4.913, 6.691, 18.567], [-4.43, 4.304, 19.909], [-2.264, 6.054, 19.941], [0.5, 3.28, 19.91], [-1.238, 1.117, 19.946], [-3.529, 2.018, 20.929], [-4.808, 6.62, 21.383], [-6.76, 4.651, 21.313], [-1.572, 3.952, 21.732], [-1.437, 1.295, 22.793], [-4.238, 4.088, 22.794], [-2.477, 6.261, 22.804], [0.74, 3.05, 22.791], [-0.177, 5.356, 23.85], [-6.766, 4.663, 24.188], [-4.783, 6.608, 24.239], [-2.17, 3.372, 24.67], [-4.43, 4.254, 25.683], [-2.249, 6.039, 25.69], [0.495, 3.279, 25.662], [-1.249, 1.094, 25.648], [-3.49, 1.904, 26.927]]}, "structure_relaxed_in_r2scan": {"lattice_angstrom": [[3.93, 3.931, 0.0], [-7.861, 3.931, 0.0], [-0.825, 0.948, 43.077]], "species": ["Au", "Au", "Au", "Zn", "Zn", "Au", "Au", "Au", "Au", "Au", "Au", "Ga", "Ga", "Ga", "As", "As", "As", "Ga", "Ga", "Ga", "P", "P", "P", "Ga", "Ga", "Ga", "As", "As", "As", "Ga", "Ga", "Ga", "P", "P", "P", "Ga", "Ga", "Ga", "As", "As", "As", "Ga", "Ga", "Ga", "P", "P", "P", "Ga", "Ga", "Ga", "As", "As", "As", "Ga", "Ga", "Ga", "P", "P", "P", "Ga", "Ga", "Ga", "As", "As", "As", "Ga", "Ga", "Ga", "Au", "Au", "Au", "Au", "Au", "Zn", "Zn", "Au", "Au", "Au", "Au", "Zn", "Au", "Au", "Zn", "Au", "Au", "Au", "Au", "Au", "Au", "Zn", "Zn", "Au", "Au", "Au", "Au", "Zn", "Au", "Au", "Zn", "Au"], "cartesian_positions_angstrom": [[-3.996, 5.731, -16.059], [-5.902, 3.713, -16.11], [-0.837, 3.139, -15.483], [1.589, 2.518, -14.595], [-1.689, 5.412, -14.497], [-3.6, 3.111, -14.679], [-0.233, 0.579, -14.629], [-4.031, 5.877, -13.241], [-5.854, 3.81, -12.93], [1.802, 4.419, -12.695], [-1.774, 3.457, -12.725], [3.965, 3.909, -11.29], [-3.863, 3.926, -11.285], [-0.01, 3.946, -11.077], [-3.93, 5.887, -9.766], [0.025, 1.917, -9.748], [-3.952, 2.018, -9.719], [-5.88, 5.875, -8.296], [-1.984, 5.914, -8.287], [-1.96, 1.96, -8.313], [-5.897, 3.931, -6.934], [1.963, 3.926, -6.963], [-1.961, 3.929, -6.962], [-3.93, 3.931, -5.61], [0.0, 0.0, -5.61], [0.0, 3.931, -5.61], [-3.93, 5.896, -4.171], [0.0, 1.965, -4.171], [0.0, 5.896, -4.171], [-5.896, 5.896, -2.731], [-1.965, 1.965, -2.731], [-1.965, 5.896, -2.731], [-5.896, 3.931, -1.39], [1.965, 3.931, -1.39], [-1.965, 3.931, -1.39], [-3.93, 3.931, -0.048], [0.0, 0.0, -0.048], [0.0, 3.931, -0.048], [-3.93, 5.896, 1.39], [0.0, 1.965, 1.39], [0.0, 5.896, 1.39], [-5.896, 5.896, 2.83], [-1.965, 1.965, 2.83], [-1.965, 5.896, 2.83], [-5.896, 3.931, 4.172], [1.965, 3.931, 4.172], [-1.965, 3.931, 4.172], [-3.93, 3.931, 5.513], [0.0, 0.0, 5.513], [0.0, 3.931, 5.513], [-3.938, 5.899, 6.954], [0.002, 1.96, 6.951], [-0.002, 5.898, 6.958], [-1.976, 5.896, 8.394], [-1.956, 1.968, 8.393], [-5.902, 5.893, 8.403], [1.934, 3.938, 9.743], [-5.888, 3.925, 9.745], [-1.95, 3.931, 9.738], [-3.953, 7.85, 11.043], [-3.905, 3.869, 11.088], [-0.013, 3.998, 11.136], [-0.111, 1.968, 12.476], [-3.856, 5.867, 12.45], [-0.017, 5.928, 12.7], [-5.914, 5.747, 13.672], [-1.931, 2.187, 14.142], [-2.06, 5.973, 14.161], [-6.582, 4.147, 15.508], [-1.749, 4.077, 15.795], [-5.099, 6.612, 15.819], [-1.562, 1.355, 16.565], [-4.318, 4.082, 17.256], [0.487, 3.02, 16.959], [-2.568, 6.128, 17.217], [-0.15, 5.331, 17.978], [-6.908, 4.705, 18.387], [-2.075, 3.349, 18.762], [-4.884, 6.663, 18.568], [-4.425, 4.296, 19.937], [-2.251, 6.067, 19.943], [0.52, 3.256, 19.911], [-1.25, 1.102, 19.918], [-3.513, 1.997, 20.941], [-4.796, 6.629, 21.387], [-6.755, 4.652, 21.301], [-1.567, 3.946, 21.717], [-1.426, 1.291, 22.789], [-4.234, 4.1, 22.762], [-2.466, 6.251, 22.769], [0.73, 3.056, 22.768], [-0.165, 5.36, 23.819], [-6.756, 4.658, 24.154], [-4.8, 6.62, 24.217], [-2.179, 3.368, 24.614], [-4.421, 4.253, 25.629], [-2.24, 6.04, 25.626], [0.475, 3.27, 25.641], [-1.25, 1.095, 25.599], [-3.471, 1.887, 26.908]]}}], "notes_on_the_results": {"notes": ["the search could add or remove atoms at the chemical potentials given, as if from a reservoir, and the interface energy includes what that gained; had the two crystals been their only source, with pure elements left over or the alloy's proportions shifted, the same cells would give 0.93 J/m², or less if those elements reacted in turn", "along (001) this ordered alloy is a stack of pure planes, and the search tried only three of each face's four endings, so which parent compound's layer meets the contact, and a surplus of up to a plane, may come from that limit or from only a slight preference"]}, "run_times": ["structure search with the learned potential PET-MAD, 2 runs (100 to 132 atoms): 658 to 853 s each on 16 vCPUs (AMD EPYC).", "r²SCAN relaxation in our DFT code, 2 runs (100 to 132 atoms): 174 to 407 s each on 16 vCPUs (AMD EPYC, Intel Xeon).", "r²SCAN single point in our DFT code (132 atoms): 1,267 s on 16 vCPUs (AMD EPYC).", "r²SCAN single point in our DFT code (100 atoms): 326 s on 16 vCPUs (Intel Xeon)."]}